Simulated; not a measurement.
{"formula": "Ca3Rh6P5", "space_group": "Pmmn", "property": "electric field gradients and quadrupole couplings", "method": {"name": "r²SCAN", "program": "dft", "known_error": "In our tests on 74 crystals, 83 quadrupole couplings of various elements lay typically 10% from the measured ones, and within 25% four times in five, though small ones can be far off."}, "notes": ["The gradients are for atoms at rest. Vzz is the tensor's principal value of largest size. A coupling is the size of eQVzz/h, for the isotope's tabulated quadrupole moment Q (Stone, IAEA, INDC(NDS)-0833, 2021). A site's number counts its element's sites in the structure's order."], "values": {"sites": {"Ca1": {"Vzz_1e21_V_per_m2": -2.57, "asymmetry": 0.23, "Vzz_axis": "along c", "isotope": "43Ca", "quadrupole_coupling_size_MHz": 2.54, "highest_NQR_line_MHz": 0.541}, "Ca2": {"Vzz_1e21_V_per_m2": -1.14, "asymmetry": 0.52, "Vzz_axis": "along c", "isotope": "43Ca", "quadrupole_coupling_size_MHz": 1.13, "highest_NQR_line_MHz": 0.235}, "Rh1": {"Vzz_1e21_V_per_m2": 6.26, "asymmetry": 0.36}, "Rh2": {"Vzz_1e21_V_per_m2": -1.11, "asymmetry": 0.64}, "Rh3": {"Vzz_1e21_V_per_m2": -2.18, "asymmetry": 0.14}, "Rh4": {"Vzz_1e21_V_per_m2": 1.54, "asymmetry": 0.32}, "P1": {"Vzz_1e21_V_per_m2": -2.63, "asymmetry": 0.29}, "P2": {"Vzz_1e21_V_per_m2": 3.9, "asymmetry": 0.13}, "P3": {"Vzz_1e21_V_per_m2": 2.55, "asymmetry": 0.68}}}, "structure": {"origin_choice": 2, "cell": {"a": 3.83, "b": 12.161, "c": 9.802}, "sites": [["Ca", "2a", 0.25, 0.25, 0.234], ["Ca", "4e", 0.25, 0.602, 0.2511], ["Rh", "2b", 0.25, 0.75, 0.0101], ["Rh", "2b", 0.25, 0.75, 0.5273], ["Rh", "4e", 0.25, 0.0815, 0.4842], ["Rh", "4e", 0.25, 0.5466, 0.898], ["P", "2a", 0.25, 0.25, 0.6035], ["P", "4e", 0.25, 0.1289, 0.9834], ["P", "4e", 0.25, 0.5722, 0.6566]], "relaxed_in": "r²SCAN", "starting_structure": "a calculated one from the Alexandria database"}, "ground_state": {"method": "r²SCAN", "program": "dft", "energy_above_hull_meV_per_atom": 54, "magnetic_order": "none"}, "notes_on_the_results": {"notes": ["At Rh1, Rh2, Rh3, Rh4, P1, P2 and P3, a coarser mesh of k-points may change the gradient by up to a quarter, or by 0.04 × 10²¹ V/m² where it is small."]}, "run_times": {"this_property": ["r²SCAN single point with electric field gradients, 2 runs (28 atoms): 33 s (144 k-points) and 37 s (216 k-points) on 16 vCPUs (Intel Xeon)."]}}